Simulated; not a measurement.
{"formula": "HoBi2O4Cl", "space_group": "P4/mmm", "property": "surface energy and band edges", "of": {"face": "(0 0 1)", "termination": "half a plane of Cl, with Bi at 2.00 Å beneath it as cut"}, "method": {"name": "r²SCAN on a slab, with HSE06 for the band edges that are marked so", "program": "our DFT code", "known_error": "In our tests on ten faces, ionisation energies were on average 0.4 eV off in HSE06 and 0.8 in r²SCAN, and up to 1.1 and 1.7 too low (MgO), and seven faces' affinities 0.3 and 0.4 eV off on average, and up to 0.9 and 1.2; the surface energy is untested."}, "notes": ["The cut leaves half of one plane on each side, and a face that ends in a whole plane can have very different values.", "The cut breaks 27.0 Bi–Cl (3.38 Å) bonds per nm², for the two new faces together.", "The band edges leave out the 4f levels of Ho, which may really lie in the gap and set the ionisation energy or the affinity.", "The slab is bare and stoichiometric. A learned potential (PET-OMat) chose its cut and starting positions, from which r²SCAN relaxed it, with its middle held. A reconstruction may have been missed.", "The remaining notes are on the crystal's structure and ground state.", "Ho is calculated as trivalent, with its 4f electrons held in the core, so their moment and levels are left out. Its PAW file is pslibrary's, regenerated with an added f projector that was set by agreement with VASP.", "The gap in r²SCAN is typically 20 to 30% too narrow, by our tests.", "With spin–orbit coupling a gap in r²SCAN is usually too narrow, so it needn't be nearer the real one than the gap without.", "The ground state's values with spin–orbit coupling are our DFT code's without it, plus the changes that VASP finds in r²SCAN, since our DFT code can't add it with our PAW files that hold 4f electrons in the core."], "caution": "The crystal's structure or ground state is in some doubt; see the notes after the results.", "structure": {"cell": {"a": 3.848, "c": 8.965}, "sites": [["Ho", "1a", 0, 0, 0], ["Bi", "2h", 0.5, 0.5, 0.2766], ["O", "4i", 0, 0.5, 0.1523], ["Cl", "1b", 0, 0, 0.5]], "relaxed_in": "r²SCAN", "starting_structure": "a measured one from the Crystallography Open Database", "slab": {"atoms": 48, "thickness_A": 26.9, "surface_cell": {"a": 5.44, "b": 5.44, "gamma": 90.0}}}, "values": {"surface_energy_J_per_m2": 0.39, "ionisation_energy_eV": 6.94, "electron_affinity_eV": 5.05, "ionisation_energy_hse06_eV": 7.35, "electron_affinity_hse06_eV": 4.92, "gap_at_face_eV": 1.9, "tensile_surface_stress_averaged_over_directions_N_per_m": 0.1, "outer_atoms_move_out_from_slab_middle_A": {"Cl": -0.34}}, "ground_state": {"method": "r²SCAN", "program": "our DFT code", "energy_above_hull_meV_per_atom": 0, "magnetic_order_without_4f_moments": "none"}, "notes_on_the_results": {"notes": ["The values leave out spin–orbit coupling, which takes the crystal's gap from 1.90 to 1.74 eV, and can move both band edges.", "The remaining notes are on the crystal's structure and ground state.", "The ground state's band edges weren't searched for again with spin–orbit coupling, so its gap with that may be too wide."]}, "run_times": {"this_property": ["The learned potential PET-OMat, first guess at the structure, which DFT may not use (8 atoms): 14 s on 4 vCPUs (Intel Xeon).", "The learned potential PET-OMat, screening and relaxations of candidate slabs, 3 runs (at most 128 atoms): from 42 s (1 face) to 4.9 min (13 faces) on 16 vCPUs (AMD EPYC), summing to 7.0 min.", "Our DFT code, r²SCAN relaxation in a fixed cell, 6 runs (cell with vacuum): from 17 s (32 atoms, 9 k-points, 4 steps) to 84 s (72 atoms, 6 k-points, 8 steps) on 16 vCPUs (Intel Xeon), summing to 4.4 min.", "Our DFT code, r²SCAN single point, 8 runs: from 8 s (16 atoms, 48 k-points) to 53 s (48 atoms, 16 k-points, cell with vacuum) on 4 vCPUs (Intel Xeon), summing to 3.9 min.", "Our DFT code, r²SCAN single point, 3 runs (cell with vacuum): from 39 s (48 atoms, 8 k-points) to 65 s (72 atoms, 8 k-points) on 16 vCPUs (Intel Xeon), summing to 2.4 min.", "Our DFT code, r²SCAN single point with band energies, 3 runs (cell with vacuum): from 25 s (48 atoms, 16 k-points, bands at 17 k-points) to 2.0 min (72 atoms, 8 k-points, bands at 18 k-points) on 16 vCPUs (Intel Xeon), summing to 3.2 min.", "Our DFT code, r²SCAN single point with band energies, 2 runs (8 atoms, bands at 1 k-point): 5 s (72 k-points) and 5 s (64 k-points) on 4 vCPUs (Intel Xeon).", "Our DFT code, HSE06 single point with band energies (8 atoms, 72 k-points, bands at 2 k-points): 52 s on 16 vCPUs (Intel Xeon).", "Our DFT code, HSE06 single point, 2 runs (32 atoms, cell with vacuum): 3.3 min (9 k-points) and 33 min (8 k-points) on 16 vCPUs (Intel Xeon).", "Together these used 15 vCPU-hours.", "These runs were for 3 cuts of its faces together."]}}